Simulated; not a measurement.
{"material": "amorphous SiO₂/largely crystalline HfO₂ with an oxide layer of 50% Ce and 50% Ge", "family": "dipole layers between amorphous silica and largely crystalline hafnia", "design": {"dopant": "Ge", "codopant": "Ce", "share": 50}, "added_cations_1e14_per_cm2": {"Ce": 3.63, "Ge": 3.63}, "method": "Learned potentials made this structure. NEP89 quenched the two films, and PET-MAD relaxed them, and then, with every mass set to 25 u, melted the middle of the stack at 5000 K, held it at 3200 K for 4.5 ps, cooled it to 1400 K in 9 ps and then to 100 K, and relaxed it. r²SCAN at 500 eV (PAW, Γ point, dipole correction) then relaxed it for up to 12 steps, towards 0.12 eV/Å. Atoms tagged 0 stayed where the potentials put them, and those tagged 2 moved as one body. The undoped stacks' and crystalline oxides' values were calculated beforehand in the DFT code, with the same PAW files. A threshold shift is the vacuum step of a blank, which is the same stack with a layer of HfO₂, less this stack's.", "check_against_measurements": "This method missed its check: for six elements, differences between mean shifts were 0.32 V off, where 0.25 was allowed and predicting no change gives 0.44. That supports a large change's direction, and not its size. The other quantities are unchecked. No measured shift was compared for Ce. No measured shift was compared for Ge.", "limits": "There is no silicon channel, gate metal or fixed charge, and the layer was put at the interface by hand. The potentials have no explicit long-range electrostatics. PET-MAD's energies favour large dipoles more than r²SCAN's do, so it probably exaggerates differences between layers. The slab's free faces can set its gap. The melt's height is fixed by an assumed volume for each oxide, which the added thickness mostly repeats.", "note": "This is one small glass. Its step scatters from glass to glass by 0.6 to 1.2 V, depending on the layer, so only the mean of many is a prediction. A state's shares are as the DFT code divides it among the atoms, and another division would give other shares.", "zero_of_the_shifts": "The blank only adds HfO₂ to HfO₂, which should shift nothing, yet its vacuum step lies 0.26 ± 0.05 V from that of the stack with no layer, for an unknown cause. So the zero of these shifts is unsure by about that much, and those from the blank were mostly more negative than the measured ones.", "threshold_shift_of_all_cells_V": {"mean": -0.392, "standard_error": 0.061, "cells": 122, "mean_from_the_stack_with_no_layer": -0.126}, "left_out_of_the_mean_because": "the gap was under 0.2 eV", "r2SCAN": {"vacuum_step_hafnia_less_silica_eV": -2.062, "slab_gap_eV": 0.04, "highest_filled_state_shares": {"O": 0.89, "Si": 0.04, "Hf": 0.0, "Ge": 0.0, "Ce": 0.07}, "lowest_empty_state_shares": {"O": 0.03, "Si": 0.0, "Hf": 0.0, "Ge": 0.0, "Ce": 0.97}, "threshold_shift_V": 1.294, "largest_force_left_eV_per_angstrom": 0.297, "dopants": {"Ce": {"effective_coordination_number": 4.04, "oxygen_bond_angstrom": 2.181, "share_of_its_oxygens_on_Si": 0.44, "share_of_its_oxygens_on_Hf": 0.39}, "Ge": {"effective_coordination_number": 3.93, "oxygen_bond_angstrom": 1.749, "share_of_its_oxygens_on_Si": 0.38, "share_of_its_oxygens_on_Hf": 0.44}}, "Si_O_Si_bridges": 41, "oxygens_on_one_Si": 14, "O_O_bonds": 0}, "structure_from_the_learned_potentials": {"cell_angstrom": [10.5, 10.5, 30.0], "elements": "O Si Si O O Si Si O O Si O O O O O O Si Si O O O O O Si O O O O O Si O O Si Si Si O O O O O Si O Si O O Si O Si O O O O O O Si Si Si O Si O Si O O O O O Si Si Si O O O O O Hf O O O O O Hf O Hf O Hf O O O O Hf O O O O O Hf O Hf Hf O Hf O O Hf Hf O O O O Hf O O Hf O O Hf Hf O Hf Hf O Hf Hf O O O Hf O O O O Hf O Hf O O Hf Hf O O O O O O Ge O O O Ge Ge O Ge O O O O O O Ce O O Ce Ce O Ce O O O", "tags": "100010010110110111110011000011111010011100101100100110011100101100100111222212212121221211222221122221211212112212211212111111212112211222111111111111111111111111111111", "positions_angstrom": [[1.771, 2.45, 11.088], [0.858, 0.258, 6.839], [0.683, 7.931, 6.491], [0.767, 7.976, 8.121], [1.307, 2.167, 15.243], [5.648, 7.048, 6.746], [1.409, 3.101, 6.904], [1.911, 8.195, 12.958], [6.904, 7.275, 5.693], [10.374, 2.06, 14.495], [0.194, 4.278, 10.699], [8.52, 2.298, 8.367], [5.827, 7.282, 15.394], [2.855, 0.075, 12.201], [2.857, 6.079, 8.211], [0.255, 9.912, 12.28], [1.378, 5.865, 14.913], [4.055, 0.999, 11.623], [8.496, 3.55, 11.035], [1.938, 8.934, 10.403], [10.346, 3.455, 6.646], [1.143, 9.414, 5.957], [10.489, 2.674, 12.99], [9.637, 10.409, 11.176], [4.306, 6.373, 6.09], [8.108, 4.556, 7.145], [7.948, 8.412, 7.778], [8.141, 2.042, 5.893], [0.106, 5.485, 13.944], [7.781, 2.739, 9.772], [5.434, 0.219, 14.445], [2.566, 6.23, 11.043], [9.189, 6.058, 13.431], [8.178, 8.204, 6.157], [6.757, 0.026, 10.879], [1.36, 10.481, 8.362], [1.685, 6.778, 5.963], [3.791, 1.569, 10.111], [5.385, 10.493, 11.718], [9.208, 5.466, 16.658], [8.206, 0.493, 6.447], [6.148, 6.028, 7.894], [5.306, 1.824, 14.104], [6.993, 0.261, 7.542], [1.738, 4.808, 16.077], [1.798, 9.424, 11.93], [1.627, 2.932, 8.491], [8.802, 3.104, 6.97], [9.938, 9.485, 9.888], [5.395, 8.51, 7.475], [6.852, 3.969, 9.396], [6.956, 1.496, 10.311], [3.528, 4.141, 9.812], [9.749, 0.4, 6.961], [2.838, 5.842, 6.617], [2.678, 2.796, 9.786], [9.236, 5.014, 10.699], [6.532, 9.394, 9.783], [6.639, 9.308, 8.21], [1.596, 1.596, 6.271], [0.224, 2.775, 11.405], [2.412, 4.269, 6.331], [2.707, 5.84, 13.943], [4.39, 2.084, 12.77], [9.667, 7.594, 5.968], [8.064, 9.692, 5.452], [3.541, 5.786, 9.728], [0.899, 9.18, 9.212], [7.376, 5.182, 8.462], [8.635, 5.738, 9.375], [8.113, 10.143, 11.737], [4.908, 6.494, 10.036], [4.534, 6.546, 22.736], [4.204, 8.296, 24.547], [3.056, 10.046, 24.121], [7.013, 4.796, 24.501], [8.47, 4.88, 20.389], [9.457, 8.299, 24.544], [7.056, 10.049, 22.542], [6.826, 2.372, 13.758], [0.392, 1.296, 23.015], [8.437, 6.87, 18.641], [5.649, 4.795, 23.023], [4.391, 4.339, 17.429], [3.059, 3.046, 24.119], [1.761, 4.801, 24.497], [5.849, 1.038, 20.898], [7.062, 6.54, 22.54], [4.709, 2.69, 15.32], [7.444, 10.186, 20.471], [4.532, 3.046, 22.728], [4.53, 10.049, 22.737], [9.783, 6.55, 22.732], [1.759, 1.296, 24.487], [9.456, 4.801, 24.548], [1.783, 10.253, 20.351], [5.93, 6.583, 18.677], [8.312, 6.546, 24.124], [5.647, 1.298, 23.026], [9.454, 1.292, 24.543], [8.31, 3.047, 24.13], [1.07, 9.198, 18.598], [1.806, 3.05, 22.535], [1.427, 2.995, 20.346], [4.594, 5.014, 19.263], [7.062, 3.047, 22.543], [8.547, 8.346, 20.752], [9.782, 3.05, 22.739], [2.302, 0.799, 18.393], [6.014, 2.902, 17.191], [9.776, 10.046, 22.726], [7.015, 8.296, 24.493], [9.534, 4.776, 18.508], [1.806, 10.043, 22.534], [1.811, 6.546, 22.535], [7.308, 3.147, 20.34], [7.289, 6.624, 20.399], [4.201, 1.301, 24.547], [4.763, 8.309, 19.005], [3.058, 6.545, 24.122], [3.725, 8.925, 17.399], [4.434, 1.085, 19.405], [1.743, 6.302, 20.424], [5.91, 4.977, 20.859], [0.553, 4.743, 20.983], [0.409, 6.418, 18.957], [0.397, 4.8, 23.02], [0.53, 3.422, 18.594], [1.763, 8.298, 24.492], [2.861, 4.481, 20.06], [0.811, 8.297, 20.854], [8.31, 10.046, 24.123], [7.012, 1.3, 24.502], [9.871, 8.2, 19.23], [8.737, 9.854, 18.627], [4.203, 4.792, 24.542], [0.396, 8.3, 23.016], [5.644, 8.297, 23.023], [8.302, 1.447, 20.367], [4.454, 1.605, 17.498], [7.772, 3.625, 18.349], [5.505, 2.998, 19.306], [0.498, 1.218, 20.867], [5.937, 8.257, 20.805], [3.099, 6.856, 12.585], [6.189, 9.945, 18.681], [7.969, 5.035, 13.716], [3.702, 9.691, 20.04], [7.511, 10.198, 17.369], [7.754, 3.568, 14.617], [4.628, 7.669, 12.827], [2.239, 9.829, 17.378], [9.248, 2.964, 15.245], [0.965, 7.318, 15.528], [2.992, 1.669, 20.584], [8.744, 7.468, 14.118], [9.829, 0.528, 14.514], [3.49, 6.846, 19.571], [2.688, 2.987, 16.572], [7.819, 8.997, 16.157], [6.801, 4.283, 15.903], [7.478, 6.509, 16.426], [10.453, 9.02, 14.755], [9.221, 6.174, 11.815], [6.024, 8.74, 13.975], [7.205, 1.299, 16.863], [9.898, 1.456, 10.794], [1.487, 9.975, 15.854]]}, "structure_after_r2SCAN": {"cell_angstrom": [10.5, 10.5, 30.0], "elements": "O Si Si O O Si Si O O Si O O O O O O Si Si O O O O O Si O O O O O Si O O Si Si Si O O O O O Si O Si O O Si O Si O O O O O O Si Si Si O Si O Si O O O O O Si Si Si O O O O O Hf O O O O O Hf O Hf O Hf O O O O Hf O O O O O Hf O Hf Hf O Hf O O Hf Hf O O O O Hf O O Hf O O Hf Hf O Hf Hf O Hf Hf O O O Hf O O O O Hf O Hf O O Hf Hf O O O O O O Ge O O O Ge Ge O Ge O O O O O O Ce O O Ce Ce O Ce O O O", "tags": "100010010110110111110011000011111010011100101100100110011100101100100111222212212121221211222221122221211212112212211212111111212112211222111111111111111111111111111111", "positions_angstrom": [[1.553, 2.559, 11.109], [0.858, 0.258, 6.839], [0.683, 7.931, 6.491], [0.767, 7.976, 8.121], [1.067, 2.046, 15.17], [5.648, 7.048, 6.746], [1.409, 3.101, 6.904], [1.766, 8.254, 12.949], [6.904, 7.275, 5.693], [10.101, 2.023, 14.472], [0.076, 4.489, 10.897], [8.52, 2.298, 8.367], [5.543, 6.873, 15.37], [2.812, 0.112, 12.297], [2.857, 6.079, 8.211], [0.219, 10.049, 12.242], [1.176, 5.897, 14.878], [4.01, 1.043, 11.718], [8.501, 3.507, 11.024], [1.939, 9.002, 10.419], [10.346, 3.455, 6.646], [1.143, 9.414, 5.957], [10.207, 2.691, 12.999], [9.588, 10.465, 11.112], [4.306, 6.373, 6.09], [8.108, 4.556, 7.145], [7.948, 8.412, 7.778], [8.141, 2.042, 5.893], [-0.193, 5.601, 14.035], [7.757, 2.714, 9.751], [5.32, 0.152, 14.54], [2.479, 6.337, 11.014], [8.841, 6.142, 13.625], [8.178, 8.204, 6.157], [6.695, 0.045, 10.878], [1.36, 10.481, 8.362], [1.685, 6.778, 5.963], [3.665, 1.644, 10.245], [5.34, 10.561, 11.733], [8.524, 5.454, 17.206], [8.206, 0.493, 6.447], [6.148, 6.028, 7.894], [5.179, 1.758, 14.267], [6.993, 0.261, 7.542], [1.453, 4.816, 16.045], [1.745, 9.505, 11.929], [1.627, 2.932, 8.491], [8.802, 3.104, 6.97], [9.932, 9.476, 9.881], [5.395, 8.51, 7.475], [6.852, 3.969, 9.396], [6.873, 1.508, 10.272], [3.416, 4.19, 9.915], [9.749, 0.4, 6.961], [2.838, 5.842, 6.617], [2.556, 2.851, 9.87], [9.072, 5.093, 10.813], [6.475, 9.407, 9.78], [6.639, 9.308, 8.21], [1.596, 1.596, 6.271], [-0.016, 2.887, 11.414], [2.412, 4.269, 6.331], [2.455, 5.789, 13.854], [4.312, 2.087, 12.917], [9.667, 7.594, 5.968], [8.064, 9.692, 5.452], [3.49, 5.823, 9.75], [0.899, 9.18, 9.212], [7.376, 5.182, 8.462], [8.562, 5.785, 9.44], [8.081, 10.182, 11.681], [4.866, 6.496, 10.08], [3.792, 6.474, 23.2], [3.462, 8.223, 25.011], [2.314, 9.974, 24.585], [6.271, 4.724, 24.964], [7.718, 4.778, 20.926], [8.715, 8.226, 25.008], [6.314, 9.977, 23.005], [6.668, 2.397, 14.0], [-0.35, 1.224, 23.478], [7.719, 6.77, 19.196], [4.906, 4.723, 23.486], [4.044, 4.366, 17.69], [2.316, 2.973, 24.582], [1.019, 4.729, 24.961], [5.096, 0.993, 21.351], [6.32, 6.468, 23.003], [4.466, 2.505, 15.531], [6.672, 10.11, 20.941], [3.79, 2.974, 23.192], [3.788, 9.976, 23.2], [9.041, 6.477, 23.195], [1.017, 1.224, 24.951], [8.714, 4.729, 25.011], [1.087, 10.192, 20.82], [5.222, 6.531, 19.125], [7.57, 6.474, 24.588], [4.905, 1.226, 23.489], [8.712, 1.22, 25.006], [7.568, 2.975, 24.593], [0.288, 9.166, 19.067], [1.064, 2.978, 22.998], [0.728, 2.92, 20.786], [3.92, 4.898, 19.612], [6.32, 2.974, 23.006], [7.813, 8.282, 21.269], [9.04, 2.978, 23.202], [1.671, 0.68, 18.877], [5.519, 2.8, 17.545], [9.034, 9.974, 23.19], [6.273, 8.223, 24.956], [8.833, 4.734, 19.072], [1.064, 9.971, 22.998], [1.069, 6.473, 22.998], [6.54, 3.053, 20.821], [6.55, 6.546, 20.889], [3.459, 1.228, 25.01], [4.001, 8.236, 19.501], [2.316, 6.473, 24.586], [2.937, 8.803, 17.888], [3.703, 1.045, 19.764], [1.049, 6.226, 20.88], [5.133, 4.892, 21.291], [-0.126, 4.682, 21.442], [-0.283, 6.369, 19.427], [-0.345, 4.728, 23.484], [-0.323, 3.304, 19.143], [1.021, 8.226, 24.955], [2.121, 4.378, 20.281], [0.105, 8.212, 21.324], [7.568, 9.973, 24.587], [6.27, 1.228, 24.966], [9.138, 8.122, 19.747], [7.936, 9.685, 19.07], [3.461, 4.72, 25.005], [-0.346, 8.227, 23.48], [4.902, 8.225, 23.486], [7.548, 1.362, 20.797], [3.774, 1.645, 17.816], [7.022, 3.641, 18.819], [4.789, 2.9, 19.698], [-0.204, 1.148, 21.334], [5.211, 8.192, 21.268], [2.947, 6.889, 12.588], [5.383, 9.932, 19.145], [7.686, 5.152, 14.175], [2.997, 9.619, 20.529], [6.707, 10.018, 17.836], [7.538, 3.59, 14.919], [4.43, 7.726, 12.958], [1.473, 9.753, 17.849], [9.082, 2.948, 15.358], [0.935, 7.402, 15.453], [2.299, 1.603, 21.017], [8.532, 7.654, 14.16], [9.514, 0.501, 14.436], [2.818, 6.733, 20.081], [2.423, 2.974, 16.465], [6.712, 8.737, 16.685], [6.494, 4.029, 16.242], [6.644, 6.241, 17.024], [10.39, 9.062, 14.631], [8.747, 6.108, 12.002], [5.869, 8.576, 14.275], [6.615, 1.137, 17.322], [9.801, 1.504, 10.703], [0.703, 9.992, 16.35]]}, "run_times": ["melt and quench of 2 cells with the learned potential PET-MAD, 64 runs (168 atoms): 2,917 to 5,629 s each on 4 vCPUs (AMD EPYC, Intel Xeon).", "r²SCAN relaxation, 128 runs (168 atoms): 474 to 12,619 s each on 16 vCPUs (AMD EPYC, Intel Xeon).", "HSE06 single point, 4 runs (168 atoms): 518 to 1,249 s each on 16 vCPUs (AMD EPYC, Intel Xeon)."]}